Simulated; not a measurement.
{"formula": "CaZnV2O6", "space_group": "P-1", "property": "Bader charges", "method": {"name": "r²SCAN+U (U = 1 eV on V), with Bader's analysis of the density", "program": "our DFT code", "known_error": "In our tests on over 100 crystals, our DFT code's and VASP's mean charges of an element differed by 0.01 e in the median, and by about 0.3 e at most, in perchlorates, where our DFT code's match a calculation with all the electrons."}, "notes": ["Sites are numbered by element in the order of the structure's list, and are given only where an element's atoms differ by 0.05 e or more.", "A Bader charge is not an oxidation state: in a salt it's usually smaller, and in an alloy it also counts how the atoms share the space.", "Our own script averages the atoms' charges, and gives any maximum of the density on a bond between two like atoms of a non-metal or metalloid to those atoms.", "The remaining notes are on the crystal's structure and ground state.", "r²SCAN+U can choose the wrong magnetic order, or give one to a crystal that really has none.", "A U can give moments to a compound with one d electron that really has none, as it does the metal SrVO₃, and VO₂, whose ions really pair.", "With a U, an order of the d orbitals can distort a crystal far more than it really does."], "caution": "The crystal's structure or ground state is in some doubt; see the notes after the results.", "values": {"mean_charges_e": {"Ca": 1.63, "Zn": 1.34, "V": 2.15, "O": -1.21}, "charges_of_unlike_sites_e": {"O1": -1.19, "O2": -1.19, "O3": -1.3, "O4": -1.24, "O5": -1.13, "O6": -1.21}, "mean_basin_volumes_Å3": {"Ca": 11.9, "Zn": 11.4, "V": 8.2, "O": 15.7}}, "structure": {"cell": {"a": 6.01, "b": 6.882, "c": 7.212, "alpha": 96.79, "beta": 106.15, "gamma": 106.65}, "sites": [["Ca", "2i", 0.2185, 0.0642, 0.3716], ["Zn", "2i", 0.2674, 0.8195, 0.7193], ["V", "2i", 0.1916, 0.5838, 0.2527], ["V", "2i", 0.3178, 0.2769, 0.9348], ["O", "2i", 0.0102, 0.7218, 0.1266], ["O", "2i", 0.0641, 0.347, 0.3123], ["O", "2i", 0.2096, 0.0821, 0.696], ["O", "2i", 0.3554, 0.775, 0.4758], ["O", "2i", 0.4009, 0.1438, 0.1121], ["O", "2i", 0.4018, 0.5543, 0.1141]], "relaxed_in": "r²SCAN+U (U = 1 eV on V)", "starting_structure": "a calculated one from the Alexandria database"}, "ground_state": {"method": "r²SCAN+U", "program": "our DFT code", "energy_above_hull_meV_per_atom": 98, "magnetic_order": "ferromagnetic", "kind_of_order_is_decided_in_this_method": false}, "notes_on_the_results": {"notes": ["The remaining notes are on the crystal's structure and ground state.", "The crystal's relaxation moved far from the starting structure.", "The crystal's relaxation began in space group C2/c with 20 atoms in the primitive cell, and didn't keep that symmetry.", "The magnetic order is undecided, since an order that lay near or below parallel spins in rougher runs has no final run on this structure."]}, "run_times": {"this_property": ["Our DFT code, r²SCAN+U single point with Bader charges (20 atoms, 150 k-points, spin-polarised): 68 s on 16 vCPUs (AMD EPYC)."]}}